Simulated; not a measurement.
{"formula": "Li5La5Si4N12", "space_group": "P-4b2", "property": "point defect", "of": {"defect": "Si vacancy"}, "method": {"name": "r²SCAN supercell at one k-point, searched from several starting structures in PBEsol, corrected for its size, and set against HSE06's band edges", "program": "VASP 6.6.1, with our DFT code for the band edges and the permittivity, and pydefect 0.10.1 for the correction"}, "notes": ["Charges from +4 to −4 were calculated, in a supercell of 104 atoms whose images lie 11.2 Å apart. There, at one mean-value k-point, away from Γ, VASP relaxed 74 defect structures with PBEsol, and then, with r²SCAN, the best at each charge that the defect held. A relaxation stops, often at its first step in the second functional, once it is predicted to gain under 4 meV more in the first or 8 meV in the second, and that gain is counted. One that runs out of steps may have up to 50 meV left. The size correction (after Kumagai and Oba) uses a static permittivity of 17.3 to 18.5 by axis.", "At a charge of −2 or above, the vacancy's holes can bond the anions around it in many ways. So further starting structures brought those anions together, or moved one towards the empty site. The most promising new structures, if any, were also relaxed in r²SCAN, and count where it finds them clearly lower. A still lower one isn't ruled out. Much of the conduction-band bottom lies on La, whose 4f levels r²SCAN misplaces, so the defect's levels are less sure than usual.", "The remaining notes are on the crystal's structure and ground state.", "The gap in r²SCAN is typically 20 to 30% too narrow, by our tests."], "caution": "Some of these results are doubtful; see the notes after them.", "values": {"host_band_gap_eV": 3.54, "stable_charges": null, "transition_levels": [{"charges": "+2/+1", "above_valence_band_eV": 1.66, "below_conduction_band_eV": 1.88}, {"charges": "+1/0", "above_valence_band_eV": null, "below_conduction_band_eV": null}, {"charges": "0/-1", "above_valence_band_eV": null, "below_conduction_band_eV": null}, {"charges": "-1/-2", "above_valence_band_eV": 2.18, "below_conduction_band_eV": 1.36}, {"charges": "-2/-4", "above_valence_band_eV": 2.2, "below_conduction_band_eV": 1.34}], "formation_energy_with_fermi_level_at_valence_band_top_eV": {"+2": 1.58, "+1": 3.24, "0": null, "-1": 7.43, "-2": 9.61, "-3": 11.83, "-4": 14.01}, "formation_energy_with_fermi_level_in_mid_gap_eV": null, "growth_for_these_energies": {"favours_the_defect": "most", "chemical_potentials_from_elements_at_0_K_eV": {"Si": -2.89}, "in_equilibrium_with": ["N₂ gas at 1000 K and 1 bar", "solid LaN from our own calculations", "solid Li₅SiN₃ from our own calculations"]}, "opposite_growth": {"chemical_potentials_from_elements_at_0_K_eV": {"Si": -0.52}, "in_equilibrium_with": ["solid LiLa₂Si₃ from Alexandria", "solid La₃Si₆N₁₁ from the Materials Project", "solid LiSi₂N₃ from the Materials Project"], "adds_to_formation_energy_eV": 2.37}, "unpaired_electrons": {"+2": 0, "+1": 1, "0": 0, "-1": 1, "-2": 0, "-4": 0}, "capture_of_a_carrier": {"charge_before": 2, "captures": "electron", "zero_phonon_line_eV": 1.88, "relaxation_energy_eV": 0.71, "mean_phonon_energy_meV": 89, "huang_rhys_factor": 8.1, "classical_barrier_to_nonradiative_capture_eV": 0.48, "emission_peak_if_radiative_eV": 1.17, "emission_width_at_300_K_eV": 0.61}}, "structure": {"cell": {"a": 11.043, "c": 5.586}, "sites": [["Li", "2c", 0, 0.5, 0], ["Li", "8i", 0.1153, 0.293, 0.1443], ["La", "2d", 0, 0.5, 0.5], ["La", "8i", 0.1178, 0.8773, 0.2672], ["Si", "8i", 0.1105, 0.7323, 0.7628], ["N", "4g", 0.2128, 0.7128, 0], ["N", "4h", 0.1722, 0.6722, 0.5], ["N", "8i", 0.0301, 0.3325, 0.8051], ["N", "8i", 0.1062, 0.8909, 0.734]], "relaxed_in": "r²SCAN", "starting_structure": "a calculated one from the Materials Project"}, "ground_state": {"method": "r²SCAN", "program": "our DFT code", "energy_above_hull_meV_per_atom": 0, "magnetic_order": "none"}, "notes_on_the_results": {"notes": ["Aligned by the mean electrostatic potential, HSE06's valence-band top lies 0.54 eV below r²SCAN's, and its conduction-band bottom 0.11 eV above r²SCAN's, whose gap is 2.89 eV with the supercell's settings. Unless it is said below, a deep level stays put while those edges move, so its depth changes by that edge's shift.", "The level (−2/−4) takes more than one electron at once, but there the charge −3 lies 0.02 eV higher, so near that a negative U isn't shown.", "At a charge of −4, its 4 nearest N (at first 1.73 to 1.76 Å away) move by 0.2 to 0.4 Å outwards. At a charge of −2, one N atom nearby moves 1.9 Å, and then has 1 N at 1.49 Å. At a charge of −1, with one unpaired electron and 74% of the atoms' spin on two N, one N atom nearby moves 1.8 Å, and then has 1 N at 1.38 Å. At a charge of +1, with one unpaired electron and 48% of the atoms' spin on one N, one N atom nearby moves 1.9 Å, into the empty site, and then has 2 N at 1.38 to 1.43 Å. At a charge of +2, one N atom nearby moves 1.9 Å, into the empty site, and then has 2 N at 1.31 to 1.36 Å.", "At a charge of +2 the defect can capture an electron from the conduction-band bottom, which frees 1.88 eV. The atoms then move, by 1.9 amu^½ Å in mass-weighted distance, and give 0.71 eV to phonons, so the emission peaks at 1.17 eV. Of that relaxation, 0.22 eV is the correction for the cell's size, mostly for the ions' polarisation beyond it. The motion and its forces are only those within the cell. By the forces that set off that motion, the phonons' mean energy is 89 meV, and so the Huang–Rhys factor is 8.1. That makes the band 0.59 eV wide at half its height in the cold, and 0.61 eV at 300 K. The two states' parabolas cross 0.48 eV up, which is the classical barrier to capture without light. Any error in HSE06's gap passes into these energies. Stiff modes rule the phonons' mean energy, so the Huang–Rhys factor is a lower bound. In our tests in GaN, this method's emission peaks were 0.15 to 0.9 eV too low.", "At a charge of +4, but for the move of the valence-band top to HSE06's, holes are bound hardly more deeply than in the perfect crystal, if at all, and may lie on the host. So that charge isn't counted. The closed shell at a charge of 0 came out unstable beside a stable open one, from whose structure it wasn't started. So a lower form or spin of it may have been missed, and its energy and levels aren't settled. That charge may be the lowest in mid-gap, so the energy there isn't settled. Whether a charge more positive than +2 is stable isn't known, since that turns on an energy that this method can't give.", "These numbers aren't settled, and are only for information. The charges that came out stable are +4, +2, +1, −1, −2 and −4. With the Fermi level at the valence-band top, the formation energy came out at −0.28 eV at a charge of +4, 1.17 eV at +3 and 5.45 eV at 0. Counted from the valence-band top, the runs put the level (+4/+2) at 0.93 eV and the level (+1/−1) at 2.10 eV. In mid-gap the formation energy came out at 5.01 eV.", "N₂ is taken as no richer than at 1000 K and 1 bar, and all else is at 0 K. With the Fermi level less than 0.04 eV below the conduction-band bottom its energy is below zero, so it would form until it had pushed the Fermi level back.", "The size correction reaches 2.1 eV, so the energy at a charge of −4 is less sure. Its structure at a charge of 0 isn't described here, and may differ by bonds that are broken or made. Only the nearest neighbours are listed, so longer bonds may be left out. HSE06 often makes so wide a gap too narrow, by a few tenths of an eV or, in the widest, by over 2 eV, so levels may lie further from one edge or both than is given, and one just inside the true gap may be missed. The edges' error also passes into the formation energies of charged states, and of those with a shallow or localised carrier."], "on_the_method": {"known_error": "This sort of defect wasn't checked systematically, but donors' levels deeper than 0.1 eV were 0.4 eV from measured ones on average, and anion vacancies' 0.6 eV; formation energies were 0.5 eV off for Schottky and Frenkel pairs, nearly all in halides, and a like calculation of neutral oxygen vacancies was 0.8 eV off."}}, "run_times": {"this_property": ["Our DFT code, r²SCAN single point (52 atoms, 12 k-points): 20 s on 4 vCPUs (Intel Xeon).", "Our DFT code, HSE06 single point with band energies (52 atoms, 12 k-points, bands at 2 k-points): 3.7 min on 32 vCPUs (Intel Xeon).", "Our DFT code, r²SCAN single point with band energies (52 atoms, 32 k-points, bands at 4 k-points): 20 s on 16 vCPUs (Intel Xeon).", "Our DFT code, r²SCAN DFPT Γ-point phonons, permittivity and Born charges with their ground state (52 atoms, 24 k-points, further k-points of its own for the field's response): 1.8 min on 16 vCPUs (AMD EPYC).", "pydefect, finite-size charge corrections, 75 runs: 1 to 3 s each on 4 vCPUs, summing to 2.8 min.", "Its runs, timed or not, include those on the perfect crystal, and any on an element, but not those behind its hull of competing phases."]}}